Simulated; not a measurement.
{"formula": "In3Ga8", "space_group": "Immm", "property": "relaxed structure and formation energy", "method": {"name": "r²SCAN", "program": "dft", "known_error": "On alloys and other crystals with few anions or none in our tests, it missed measured formation enthalpies by 0.05 eV per atom and volumes by 1.5% on average. Its competing phases and elements may have used any of our builds. Put on one zero, their energies agreed within 0.13 meV per atom in nine of ten, but about one magnetic run in fifty ended in another state."}, "notes": ["The hull is built from a list of measured and predicted phases of these elements, in the same method. Most of those were relaxed by a learned potential and then loosely by DFT, which in a few left the potential's cell as it was.", "The states at the Fermi level are averaged over about 0.1 eV.", "A label such as In1 counts that element's sites, in the structure's order.", "The formation energy is relative to tetragonal In and α-Ga.", "Our list of phases has no other structure of this formula, so none was compared."], "values": {"formation_energy_eV_per_atom": 0.071, "energy_above_hull_meV_per_atom": 71, "cohesive_energy_eV_per_atom": 2.65, "band_gap_eV": 0.0, "states_at_fermi_level_per_eV_per_atom": 0.35, "unenhanced_sommerfeld_coefficient_mJ_per_K2_per_mol_of_atoms": 0.84, "density_g_per_cm3": 6.37, "volume_Å3_per_atom": 21.38, "magnetic_order": "none", "dimensions_of_bonding": 3, "is_polar": false, "nearest_neighbours_Å": {"Ga–Ga": 2.47, "In–Ga": 3.16}, "neighbours": {"In1": "12 Ga (8 at 3.22 and 4 at 3.32 Å)", "In2": "10 Ga (4 at 3.16, 2 at 3.19 and 4 at 3.29 Å)", "Ga1": "8 Ga (2 at 2.63, 2 at 2.65 and 4 at 2.97 Å)", "Ga2": "3 Ga (1 at 2.47 and 2 at 2.49 Å) and 6 In (2 at 3.19 and 4 at 3.22 Å)", "Ga3": "3 Ga at 2.49 Å and 6 In (4 at 3.16 and 2 at 3.32 Å)", "Ga4": "5 Ga (1 at 2.49, 2 at 2.63 and 2 at 2.65 Å) and 4 In at 3.29 Å"}, "lowest_mixture_of_other_formulas": [{"formula": "Ga", "share_of_atoms": 0.727}, {"formula": "In", "share_of_atoms": 0.273}], "energy_above_that_mixture_meV_per_atom": 71}, "structure": {"cell": {"a": 4.21, "b": 4.198, "c": 26.617}, "sites": [["In", "2a", 0, 0, 0], ["In", "4j", 0.5, 0, 0.3633], ["Ga", "4i", 0, 0, 0.2503], ["Ga", "4i", 0, 0, 0.4536], ["Ga", "4j", 0.5, 0, 0.0966], ["Ga", "4j", 0.5, 0, 0.19]], "relaxed_in": "r²SCAN", "before_relaxation": {"source": "a calculated one from the Alexandria database", "space_group": "Immm", "cell": {"a": 4.107, "b": 4.59, "c": 25.971}, "sites": [["In", "2a", 0, 0, 0], ["In", "4j", 0.5, 0, 0.3586], ["Ga", "4i", 0, 0, 0.2552], ["Ga", "4i", 0, 0, 0.4516], ["Ga", "4j", 0.5, 0, 0.0915], ["Ga", "4j", 0.5, 0, 0.1893]]}}, "notes_on_the_results": {"notes": ["DFT reaches this structure both by itself and after a learned potential has taken the relaxation's first steps. No distortion of lower symmetry was looked for, except any that an order of spins or orbitals brings, so the crystal may be unstable against one.", "The relaxed crystal is itself among the listed phases, one from Alexandria.", "No moments survive from a start with parallel spins."]}, "run_times": {"relaxation_and_ground_state": ["The learned potential PET-MAD, first guess at the structure, which DFT may not use (11 atoms): 13 s on 4 vCPUs (AMD EPYC).", "r²SCAN single point, 4 runs (11 atoms): from 10 s (144 k-points, light settings) to 13 s (144 k-points, spin-polarised, light settings) on 4 vCPUs (AMD EPYC), summing to 46 s.", "r²SCAN relaxation, 2 runs (11 atoms): 12 s (192 k-points, 6 steps) and 19 s (400 k-points, 4 steps) on 16 vCPUs (AMD EPYC).", "r²SCAN relaxation, 2 runs (11 atoms, 80 k-points): 16 s (6 steps) and 29 s (10 steps) on 4 vCPUs (AMD EPYC).", "r²SCAN single point with band energies (11 atoms, 200 k-points, bands at 174 k-points): 14 s on 16 vCPUs (AMD EPYC).", "Together these used 19 vCPU-minutes."]}}